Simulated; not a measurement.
{"formula": "MgHfMoO6", "space_group": "P4_2nm", "property": "band gap", "method": {"name": "HSE06, without phonons or spin–orbit coupling, but for the values that name the coupling", "program": "dft", "known_error": "In our tests on 25 oxides of early transition metals to which it gave 2 to 4 eV, HSE06 missed the measured gap, mostly an edge of absorption, by 0.4 eV on average, and was usually too wide."}, "notes": ["The change that spin–orbit coupling makes to the gap is from HSE06 made self-consistent with it."], "values": {"band_gap_eV": 3.08, "gap_type": "direct", "valence_top_at": "Γ", "conduction_bottom_at": "Γ", "least_direct_gap_eV": 3.08, "band_gap_with_spin_orbit_eV": 3.08, "least_direct_gap_with_spin_orbit_eV": 3.08}, "structure": {"cell": {"a": 4.736, "c": 9.207}, "sites": [["Mg", "2a", 0, 0, 0], ["Hf", "2a", 0, 0, 0.3319], ["Mo", "2a", 0, 0, 0.6672], ["O", "4c", 0.1904, 0.1904, 0.5139], ["O", "4c", 0.1921, 0.1921, 0.8217], ["O", "4c", 0.2119, 0.2119, 0.1702]], "relaxed_in": "r²SCAN", "starting_structure": "a calculated one from the Alexandria database"}, "ground_state": {"method": "r²SCAN", "program": "dft", "energy_above_hull_meV_per_atom": 98, "band_gap_eV": 2.15, "band_gap_with_spin_orbit_eV": 2.15, "magnetic_order": "none"}, "run_times": {"this_property": ["HSE06 single point with band energies (18 atoms, 75 k-points, bands at 6 k-points): 34 s on 16 vCPUs (AMD EPYC).", "HSE06 single point (18 atoms, 18 k-points): 12 s on 16 vCPUs (AMD EPYC).", "HSE06+SOC single point (18 atoms, 18 k-points): 63 s on 16 vCPUs (AMD EPYC).", "Together these used 29 vCPU-minutes."]}}